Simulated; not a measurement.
{"formula": "KHgAsCl6", "space_group": "P312", "property": "refractive index and optical absorption", "method": {"name": "r²SCAN+rVV10 by independent particles, moved to HSE06's gap, without excitons, local fields, phonons or spin–orbit coupling", "program": "dft", "known_error": "In our tests on 54 crystals with direct gaps over 1.2 eV, it missed the refractive index measured below the gap by 3% on average, while Abbe numbers were about a quarter too high, and absorption near the edge was often only half the measured."}, "notes": ["If p, d or f levels of Hg form a band edge, spin–orbit coupling mixes them, which can brighten a weak or forbidden transition, though not one that parity forbids, and can shrink the spread between polarisations.", "The onsets share the error of HSE06's gap. In our tests on 150 semiconductors to which it gave 1 to 4 eV, HSE06 missed the measured gap by 0.3 eV on average, and was up to about 1 eV too narrow in ionic ones.", "Coordinates of k are in the reciprocal axes of the conventional cell.", "The remaining notes are on the crystal's structure and ground state.", "The gap of a halide in r²SCAN+rVV10 is typically 25 to 35% too narrow, by our tests."], "caution": "Some of these results are doubtful; see the notes after them.", "structure": {"cell": {"a": 6.727, "c": 6.569}, "sites": [["K", "1a", 0, 0, 0], ["Hg", "1d", "1/3", "2/3", 0.5], ["As", "1f", "2/3", "1/3", 0.5], ["Cl", "6l", 0.3794, 0.0184, 0.2756]], "relaxed_in": "r²SCAN+rVV10", "starting_structure": "a calculated one from the Alexandria database"}, "values": {"refractive_index_at_long_wavelengths": 1.96, "electronic_permittivity": 3.84, "refractive_index_at_589_nm": 2.03, "refractive_index_at_589_nm_by_polarisation": {"across c": 2.05, "along c": 2.0}, "birefringence_at_long_wavelengths": 0.035, "birefringence_at_589_nm": 0.042, "abbe_number": 18, "onset_of_direct_absorption_at_1_per_μm_eV": 4.09, "onset_above_band_gap_eV": 0.38, "onset_of_direct_absorption_at_10_per_μm_eV": 4.59, "direct_absorption_at_589_nm_per_μm": 0, "efficiency_of_an_ideal_solar_cell_0.5_μm_thick_by_direct_absorption_percent": 0.0}, "ground_state": {"method": "r²SCAN+rVV10", "program": "dft", "energy_above_hull_meV_per_atom": 76, "magnetic_order": "none"}, "notes_on_the_results": {"notes": ["Every transition is moved up by 0.73 eV, which makes the least direct gap 4.05 eV, as in HSE06. The band gap in HSE06 is 3.70 eV, and without phonons nothing is absorbed between the two.", "The transition across r²SCAN+rVV10's least direct gap, at a point near k = (0, 0, 0.19), is weak: its Kane energy 2|p|²/m is 0.04 eV, as a mean over polarisations (0.00 across c and 0.12 along c). The first transition at that point whose mean Kane energy is 1 eV or more lies 0.93 eV higher.", "Some polarisation reaches 1 per μm at 4.08 eV, but from 4.24 to 4.49 eV none does, and only at 4.52 eV do they all. By axis, it is first reached at 4.08 eV across c and 4.52 eV along c. In between, the strongest absorption falls back to 0.17 per μm, at 4.26 eV.", "Up to 11 eV, the mean ε₂, smoothed by 0.1 eV, has peaks of 8.7 at 5.0 eV, 11 at 6.6 eV, 3.4 at 9.4 eV and 2.9 at 10.3 eV.", "A weaker band lies below the main absorption, and the onset at 1 per μm may be either's."]}, "run_times": {"this_property": ["HSE06 single point with band energies (9 atoms, 4×4×4 k-mesh, bands at 4 k-points): 30 s on 16 vCPUs (Intel Xeon).", "r²SCAN+rVV10 single point with independent-particle optics (9 atoms, 81 k-points, 89 bands, k·p interpolation between the k-points): 53 s on 4 vCPUs (Intel Xeon).", "r²SCAN+rVV10 single point with independent-particle optics (9 atoms, 81 k-points, 1 k-point for the optics, 20 empty bands): 38 s on 4 vCPUs (Intel Xeon).", "Together these used 14 vCPU-minutes."]}}